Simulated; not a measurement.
{"material": "amorphous Hf₅₆Si₃₂Ta₁₂ oxide", "family": "amorphous high-κ oxides", "design": {"base": "Hf", "second": "Si", "second_percent": 32, "third": "Ta", "third_percent": 12, "fourth": null, "fourth_percent": 0, "nitrogen": 0}, "nominal_atomic_percent": {"Hf": 18.3, "O": 67.32, "Si": 10.46, "Ta": 3.92}, "method": "The learned potential PET-MAD-S 1.6 cooled 6 melts of about 100 atoms (starting temperature 4000 to 4500 K) at 89 to 99 K/ps, with its pressure corrected to DFT's, to 45% of their starting temperature, and then to 300 K in a few ps. r²SCAN+rVV10 then relaxed each glass's atoms and volume at 0 K. Springs kept the hot anions from pairing. So fast a quench leaves more disorder than a real glass has, and the composition may really crystallise or unmix. VASP then calculated the cells in r²SCAN+rVV10 at one k-point, without spin. A cell counts as relaxed if no force is over 0.15 eV/Å. A learned potential proposes how the ions follow a strain or a field, and directions in which it slides are pinned. That can leave one cell's modulus a fifth too high. The moduli are Voigt's averages, an upper bound. Neighbours are counted within 1.32 times the cation's usual distance to its three nearest anions, and their means are over the cations. The mean bond length averages each kind of bond's median. The formation energy is from the elements' crystals and molecules, whose runs had their own cutoff and k-meshes, with no correction. The electrons' responses are plain r²SCAN's. The spectrum is of independent electrons on a finer mesh, with the empty bands raised by HSE06's shift. Tauc's line is fitted where α is 30,000 to 200,000 per cm, and no gap is given where it ends well below the cells' lowest transitions. The index is at 633 nm, from ε∞ in a finite field, with that spectrum's dispersion.", "check_against_measurements": {"summary": "Against measurements on dense films and bulk glasses of oxides and oxynitrides, this method's mean error, and its root-mean-square error in a change, were: density 1% low and 5% (45 cases); Young's modulus 18% low and 21% (29 cases); index 1% high and 3% (34 cases); dielectric constant κ 3% low and 37% (76 cases); Tauc gap 13% low and 23% (31 cases, and 1 with no value). Over amorphous materials of all sorts, they were 1% high and 2% for 50 bond lengths, and 1% high and 13% for 53 coordination numbers. No formation energy or thermal conductivity was compared.", "properties": {"density": {"bar": "met", "least_change_taken_as_resolved": "12%"}, "Young's modulus": {"bar": "missed, with an error in a change of 21% (23% among films), against a bar of 11% and 64% for predicting no change", "least_change_taken_as_resolved": "26%"}, "refractive index": {"bar": "missed, with an error in a change of 4.1% among films, against a bar of 3.5% and 19% for predicting no change", "least_change_taken_as_resolved": "7%"}, "dielectric constant κ": {"bar": "missed, with an error in a change of 37% (45% among films), against a bar of 15% and 90% for predicting no change", "least_change_taken_as_resolved": "57%"}, "Tauc gap": {"bar": "missed, with an error in a change of 23%, against a bar of 9% and 39% for predicting no change", "least_change_taken_as_resolved": "26%"}, "mean bond length": {"bar": "missed, with an error in a change of 2.7% among films, against a bar of 2% and 22% for predicting no change", "least_change_taken_as_resolved": "4%"}, "mean coordination number": {"bar": "missed, with an error in a change of 13% (15% among films), against a bar of 10% and 69% for predicting no change", "least_change_taken_as_resolved": "17%"}}}, "density_g_per_cm3": {"mean": 6.669, "standard_error": 0.115, "cells": 6}, "youngs_modulus_gpa": {"mean": 99.881, "standard_error": 5.034, "cells": 6}, "refractive_index": {"mean": 1.875, "standard_error": 0.009, "cells": 4}, "static_dielectric_constant": {"mean": 11.491, "standard_error": 0.248, "cells": 4}, "tauc_gap_ev": {"mean": 5.262, "standard_error": 0.099, "cells": 4}, "mean_coordination": {"mean": 5.323, "standard_error": 0.046, "cells": 6}, "mean_bond_length_angstrom": {"mean": 1.966, "standard_error": 0.005, "cells": 6}, "formation_energy_ev_per_atom": {"mean": -3.341, "standard_error": 0.006, "cells": 6}, "reuss_lower_bound_on_youngs_modulus_gpa": 87.483, "neighbours": {"Hf": {"O": {"number": 5.972, "median_distance_angstrom": 2.093}}, "O": {"Hf": {"number": 1.619, "median_distance_angstrom": 2.093}, "Si": {"number": 0.617, "median_distance_angstrom": 1.629}, "Ta": {"number": 0.346, "median_distance_angstrom": 1.973}}, "Si": {"O": {"number": 4.0, "median_distance_angstrom": 1.629}}, "Ta": {"O": {"number": 5.792, "median_distance_angstrom": 1.973}}}, "spectrum": {"note": "Near and below the gap it includes the defect states that so fast a quench leaves.", "photon_energy_ev": [4.3, 4.8, 5.3, 5.8, 6.3, 6.8, 7.3, 7.8, 8.3], "epsilon_2": [0.0, 0.006, 0.058, 0.283, 0.93, 1.851, 2.689, 3.323, 3.67]}, "notes_on_the_results": {"remarks": ["HSE06's highest filled and lowest empty levels at Γ, which may be a defect's, lie 4.78, 4.91, 4.57, 5.37 eV apart in the cells. It puts the six levels on each side of the gap 1.12 eV further apart, on average, than r²SCAN does.", "Tauc's line is fitted to the cells' mean r²SCAN spectrum of independent electrons, raised by that much, where α is 30,000 to 200,000 cm⁻¹. α first reaches 10,000 cm⁻¹ at 5.45 eV and 100,000 cm⁻¹ at 6.20 eV.", "The cells' own indices are 1.872, 1.888, 1.850, 1.891, and those cells' mean density is 6.603 g/cm³."]}, "run_times": ["melt and quench on the learned potential PET-MAD-S 1.6 (with VASP's single points, to correct its pressure), 6 runs (98 to 104 atoms): 3,884 to 8,571 s each on 4 vCPUs (AMD EPYC, Intel Xeon).", "r²SCAN+rVV10 relaxation in VASP, 6 runs (98 to 104 atoms): 307 to 2,239 s each on 16 vCPUs (AMD EPYC, Intel Xeon).", "r²SCAN response to a field in VASP, 4 runs (98 to 101 atoms): 1,579 to 2,528 s each on 16 vCPUs (AMD EPYC).", "r²SCAN+rVV10 force constants in VASP, 4 runs (98 to 101 atoms): 496 to 871 s each on 16 vCPUs (AMD EPYC).", "r²SCAN+rVV10 elastic constants in VASP, 6 runs (98 to 104 atoms): 461 to 1,618 s each on 16 vCPUs (AMD EPYC, Intel Xeon).", "HSE06 levels in VASP, 4 runs (98 to 101 atoms): 136 to 263 s each on 16 vCPUs (AMD EPYC).", "r²SCAN optical spectrum in VASP, 4 runs (98 to 101 atoms): 369 to 816 s each on 16 vCPUs (AMD EPYC, Intel Xeon).", "r²SCAN response to a field in VASP (again, by damped steps, as the Born charges had missed their sum rule) (98 atoms): 3,260 s on 16 vCPUs (AMD EPYC)."]}